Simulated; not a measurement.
{"formula": "RbSb(AsO4)2", "space_group": "R-3", "property": "refractive index and optical absorption", "method": {"name": "r²SCAN by independent particles, moved to HSE06's gap, without excitons, local fields, phonons or spin–orbit coupling", "program": "dft", "known_error": "In our tests on 54 crystals with direct gaps over 1.2 eV, it missed the refractive index measured below the gap by 3% on average, while Abbe numbers were about a quarter too high, and absorption near the edge was often only half the measured."}, "notes": ["If p, d or f levels of Sb form a band edge, spin–orbit coupling mixes them, which can brighten a weak or forbidden transition, though not one that parity forbids, and can shrink the spread between polarisations.", "Coordinates of k are in the reciprocal axes of the conventional cell.", "The remaining notes are on the crystal's structure and ground state.", "The gap in r²SCAN is typically 20 to 30% too narrow, by our tests."], "values": {"refractive_index_at_long_wavelengths": 1.69, "electronic_permittivity": 2.86, "refractive_index_at_589_nm": 1.71, "refractive_index_at_589_nm_by_polarisation": {"across c": 1.7, "along c": 1.75}, "birefringence_at_long_wavelengths": 0.048, "birefringence_at_589_nm": 0.053, "abbe_number": 41, "onset_of_direct_absorption_at_1_per_μm_eV": 4.97, "onset_above_band_gap_eV": 0.56, "onset_of_direct_absorption_at_10_per_μm_eV": 5.55, "direct_absorption_at_589_nm_per_μm": 0, "efficiency_of_an_ideal_solar_cell_0.5_μm_thick_by_direct_absorption_percent": 0.0}, "structure": {"cell": {"a": 4.949, "c": 27.119}, "sites": [["Rb", "3a", 0, 0, 0], ["Sb", "3b", 0, 0, 0.5], ["As", "6c", 0, 0, 0.2329], ["O", "6c", 0, 0, 0.2929], ["O", "18f", 0.0007, 0.3584, 0.1236]], "relaxed_in": "r²SCAN", "starting_structure": "a calculated one from the Alexandria database"}, "ground_state": {"method": "r²SCAN", "program": "dft", "energy_above_hull_meV_per_atom": 0, "magnetic_order": "none"}, "notes_on_the_results": {"notes": ["Every transition is moved up by 1.14 eV, which makes the least direct gap 4.59 eV, as in HSE06. The band gap in HSE06 is 4.42 eV, and without phonons nothing is absorbed between the two.", "The transition across r²SCAN's least direct gap, at a point near k = (0, 0, 0.5), is weak: its Kane energy 2|p|²/m is 0.15 eV, as a mean over polarisations (0.22 across c and 0.00 along c). That is summed over the 2 transitions within about 0.03 eV of the lowest. The first transition at that point whose mean Kane energy is 1 eV or more lies 0.84 eV higher.", "Direct absorption that is under 1 per μm, but can still matter in a thick piece, begins at the least direct gap of 4.59 eV.", "Some polarisation reaches 1 per μm at 4.93 eV, and at 5.12 eV all of them do, a spread of 0.19 eV. By axis, it is first reached at 5.12 eV across c and 4.93 eV along c.", "Up to 12 eV, the mean ε₂, smoothed by 0.1 eV, has 5 peaks, of which the lowest in energy and the most prominent are 2.2 at 6.0 eV, 1.7 at 7.3 eV, 1.9 at 8.1 eV and 2.7 at 9.4 eV.", "The onsets share the error of HSE06's gap. In our tests on crystals other than halides to which it gave 4 to 6 eV, HSE06 missed 14 measured band gaps by 0.4 eV on average, nearly always too narrow, and 28 edges of absorption by as much, either way."]}, "run_times": {"this_property": ["HSE06 single point with band energies (12 atoms, 32 k-points, bands at 2 k-points): 17 s on 16 vCPUs (Intel Xeon).", "r²SCAN single point with independent-particle optics (12 atoms, 100 k-points, 91 bands, k·p interpolation between the k-points): 45 s on 4 vCPUs (Intel Xeon).", "r²SCAN single point with independent-particle optics (12 atoms, 100 k-points, 1 k-point for the optics, 21 empty bands): 15 s on 4 vCPUs (Intel Xeon).", "Together these used 8.5 vCPU-minutes."]}}